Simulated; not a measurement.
{"formula": "HfZrFeRh", "space_group": "F-43m", "property": "plasma frequency and Fermi velocity", "method": {"name": "r²SCAN", "program": "The DFT code and BoltzTraP2 26.3.1", "known_error": "In our tests on 28 metals, its plasma frequencies missed the measured ones by 13% in the median and were mostly too high, most of all in the magnets Fe and FeSn, at 1.7 and 2.6 times the measured."}, "notes": ["BoltzTraP2 interpolated the bands from 256 irreducible k-points. The sums over the Fermi surface are at 300 K, without spin–orbit coupling. The plasma frequency is Drude's, unscreened. All electrons are taken to have one mean free path λ, which isn't calculated. Correlations that make electrons heavier are left out.", "These are the figures of the magnetic order that is given, and can change much with that order.", "The remaining notes are on the crystal's structure and ground state.", "r²SCAN puts the magnetic metals Cr, Fe and Co too low in energy beside many of their compounds, so one that has been made can seem unstable, most of all where that element is among its competing phases.", "r²SCAN can give a metal moments that are too large, or that the real one lacks, and can choose the wrong order."], "caution": "The crystal's structure or ground state is in some doubt; see the notes after the results.", "structure": {"cell": {"a": 6.464}, "sites": [["Hf", "4a", 0, 0, 0], ["Zr", "4b", 0.5, 0.5, 0.5], ["Fe", "4c", 0.25, 0.25, 0.25], ["Rh", "4d", 0.75, 0.75, 0.75]], "relaxed_in": "r²SCAN", "starting_structure": "a calculated one from the Alexandria database"}, "values": {"plasma_frequency_eV": 4.59, "rms_fermi_velocity_1e5_m_per_s": 5.71, "resistivity_times_mean_free_path_1e-16_ohm_m2": 13.7, "spin_polarisation_of_current_percent": 82}, "ground_state": {"method": "r²SCAN", "program": "dft", "energy_above_hull_meV_per_atom": 79, "magnetic_order": "ferromagnetic", "kind_of_order_is_decided_in_this_method": false}, "notes_on_the_results": {"notes": ["The mean plasma frequency is 4.38 eV for the majority spin and 1.36 eV for the minority spin, which add in squares. In these sums the two spins have 0.35 and 0.07 states per eV and atom, with root-mean-square velocities of 5.95 and 4.25 × 10⁵ m/s. With one relaxation time, the current's spin polarisation is 82%, in favour of the majority spin.", "The remaining notes are on the crystal's structure and ground state.", "The magnetic order is undecided, since the lowest states are too close to rank with confidence."]}, "run_times": {"this_property": ["r²SCAN single point with band energies, 3 runs (4 atoms, 3,456 k-points, spin-polarised): from 37 s (bands at 47 k-points) to 48 s (bands at 256 k-points) on 4 vCPUs (AMD EPYC), summing to 2.1 min.", "r²SCAN single point with band energies, 2 runs (4 atoms, 3,456 k-points, bands at 320 k-points, spin-polarised): 21 to 44 s each on 16 vCPUs.", "BoltzTraP2, band interpolation and Boltzmann transport, 3 runs (4 atoms, 7 bands): from 15 s (120 irreducible k-points) to 19 s (256 irreducible k-points) on 4 vCPUs (AMD EPYC), summing to 50 s.", "Together these used 29 vCPU-minutes."]}}